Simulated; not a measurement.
{"formula": "Cs4WF10", "space_group": "I4", "property": "spin–orbit splittings at the band edges", "method": {"name": "r²SCAN with spin–orbit coupling", "program": "dft", "known_error": "In our tests on 11 semiconductors with no atom heavier than tellurium, r²SCAN's split-off energies were typically 5% under the measured ones (in Carrier and Wei, arXiv:cond-mat/0403409), while its gaps are usually too narrow, and its spin splittings have had only one test against measurement (Sakano et al., arXiv:1205.3005)."}, "notes": ["The bands, and so the gap, were made self-consistent with spin–orbit coupling, with no atom moved.", "Coordinates of k are in the reciprocal axes of the conventional cell.", "The remaining notes are on the crystal's structure and ground state.", "The gap of a halide in r²SCAN is typically 25 to 35% too narrow, by our tests."], "caution": "The crystal's structure or ground state is in some doubt; see the notes after the results.", "values": {"r²SCAN_gap_without_the_coupling_eV": 2.49, "r²SCAN_gap_with_the_coupling_eV": 2.46, "valence_top_at": "Γ", "conduction_bottom_at": "zone-boundary point k = (1, 0, 0)", "valence_spin_splitting_meV": 0, "valence_spin_splitting_coefficient_α_eV_Å": "under 0.05", "conduction_spin_splitting_meV": 0, "conduction_spin_splitting_coefficient_α_eV_Å": "under 0.05"}, "structure": {"cell": {"a": 10.073, "c": 6.849}, "sites": [["Cs", "8c", 0.1223, 0.3213, 0], ["W", "2a", 0, 0, 0.4252], ["F", "4b", 0, 0.5, 0.2489], ["F", "8c", 0.0666, 0.8524, 0.2684], ["F", "8c", 0.0578, 0.1522, 0.5767]], "relaxed_in": "r²SCAN", "starting_structure": "a guess, made by putting other elements into another crystal's structure, and relaxing or resizing it with learned potentials"}, "ground_state": {"method": "r²SCAN", "program": "dft", "energy_above_hull_meV_per_atom": 0, "magnetic_order": "none"}, "notes_on_the_results": {"notes": ["Without the coupling, neither edge is a threefold level that lies clear of the other bands, so no split-off energy is given.", "Spins at the valence edge: the band's two branches lie within 1 meV of each other. Near Γ they have no splitting that is linear in k, or one with a coefficient under 0.05 eV Å. The fit gives about 0.015, which is too small to be resolved here.", "Spins at the conduction edge: the band's two branches lie within 1 meV of each other. Near the zone-boundary point k = (1, 0, 0) they have no splitting that is linear in k, or one with a coefficient under 0.05 eV Å.", "The remaining notes are on the crystal's structure and ground state.", "The crystal's relaxation moved far from the starting structure."]}, "run_times": {"this_property": ["r²SCAN+SOC single point with band energies (15 atoms, 32 k-points, with a search for the band edges over many further k-points): 37 s on 16 vCPUs (AMD EPYC)."]}}